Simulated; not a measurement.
{"formula": "Y2Si2O7", "space_group": "P2_1/c", "property": "Raman spectrum", "method": {"name": "harmonic modes at Γ, from force constants, Born charges and Raman tensors by perturbation theory in r²SCAN, with Placzek's formula for a powder's areas at 532 nm and 300 K, off resonance", "program": "The DFT code, with our own scripts for the modes, their symmetries and their areas", "known_error": "In our tests on 40 insulators, half of 110 measured Raman lines were met within 1.4%, and nine in ten within 7%; the line of largest area was the one that is measured strongest in 8 of 10 crystals (whose spectra we took from memory), and no efficiency was set against a measured one."}, "notes": ["Strongest means of largest area. Widths aren't calculated, and a narrow line may stand taller.", "Only a few kinds of bond are examined in naming a mode's motion, so it may also stretch others.", "The remaining notes are on the crystal's structure and ground state.", "The gap in r²SCAN is typically 20 to 30% too narrow, by our tests."], "caution": "Some of these results are doubtful; see the notes after them.", "structure": {"cell": {"a": 4.701, "b": 10.852, "c": 5.595, "beta": 96.09}, "sites": [["Y", "4e", 0.388, 0.1507, 0.5927], ["Si", "4e", 0.1405, 0.6118, 0.3566], ["O", "2a", 0, 0, 0], ["O", "4e", 0.1178, 0.2019, 0.2512], ["O", "4e", 0.2946, 0.5513, 0.135], ["O", "4e", 0.3771, 0.6823, 0.5399]], "relaxed_in": "r²SCAN", "starting_structure": "a calculated one from the Materials Project"}, "values": {"lines_allowed_by_symmetry": 30, "strongest_line_cm-1": 405, "strongest_line_percent_of_area": 15, "strongest_line_efficiency_1e-9_per_cm_per_sr": 17, "total_efficiency_1e-9_per_cm_per_sr": 110, "lines": [{"frequency_cm-1": 68, "symmetry": "Ag", "area_percent_of_strongest": 16, "kinetic_energy_and_motion": "Y 66%, O 23%"}, {"frequency_cm-1": 114, "symmetry": "Bg", "area_percent_of_strongest": 1, "kinetic_energy_and_motion": "Y 91%"}, {"frequency_cm-1": 127, "symmetry": "Ag", "area_percent_of_strongest": 41, "kinetic_energy_and_motion": "Y 85%"}, {"frequency_cm-1": 179, "symmetry": "Bg", "area_percent_of_strongest": 2, "kinetic_energy_and_motion": "Y 58%, O 30%"}, {"frequency_cm-1": 189, "symmetry": "Ag", "area_percent_of_strongest": 12, "kinetic_energy_and_motion": "Y 47%, O 39%"}, {"frequency_cm-1": 206, "symmetry": "Ag", "area_percent_of_strongest": 26, "kinetic_energy_and_motion": "O 76%, Y 21%; turns Si₂O₇ groups"}, {"frequency_cm-1": 209, "symmetry": "Bg", "area_percent_of_strongest": 2, "kinetic_energy_and_motion": "O 66%, Y 29%; turns Si₂O₇ groups"}, {"frequency_cm-1": 227, "symmetry": "Bg", "area_percent_of_strongest": "<1", "kinetic_energy_and_motion": "Y 72%, O 23%"}, {"frequency_cm-1": 254, "symmetry": "Ag", "area_percent_of_strongest": 7, "kinetic_energy_and_motion": "O 62%, Y 35%"}, {"frequency_cm-1": 275, "symmetry": "Bg", "area_percent_of_strongest": 2, "kinetic_energy_and_motion": "O 71%, Y 18%; turns Si₂O₇ groups"}, {"frequency_cm-1": 323, "symmetry": "Ag", "area_percent_of_strongest": 20, "kinetic_energy_and_motion": "O 63%, Y 27%; turns Si₂O₇ groups"}, {"frequency_cm-1": 325, "symmetry": "Bg", "area_percent_of_strongest": 20, "kinetic_energy_and_motion": "O 80%; stretches Y–O"}, {"frequency_cm-1": 336, "symmetry": "Ag", "area_percent_of_strongest": 18, "kinetic_energy_and_motion": "O 79%; bends Si₂O₇ groups"}, {"frequency_cm-1": 364, "symmetry": "Bg", "area_percent_of_strongest": 32, "kinetic_energy_and_motion": "O 80%"}, {"frequency_cm-1": 405, "symmetry": "Ag", "area_percent_of_strongest": 100, "kinetic_energy_and_motion": "O 98%; bends Si₂O₇ groups"}, {"frequency_cm-1": 412, "symmetry": "Ag", "area_percent_of_strongest": 68, "kinetic_energy_and_motion": "O 87%; bends Si₂O₇ groups"}, {"frequency_cm-1": 416, "symmetry": "Bg", "area_percent_of_strongest": 48, "kinetic_energy_and_motion": "O 88%; bends Si₂O₇ groups"}, {"frequency_cm-1": 431, "symmetry": "Bg", "area_percent_of_strongest": 10, "kinetic_energy_and_motion": "O 69%, Si 29%; bends Si₂O₇ groups"}, {"frequency_cm-1": 477, "symmetry": "Ag", "area_percent_of_strongest": 2, "kinetic_energy_and_motion": "O 63%, Si 33%; bends Si₂O₇ groups"}, {"frequency_cm-1": 485, "symmetry": "Bg", "area_percent_of_strongest": 2, "kinetic_energy_and_motion": "O 61%, Si 35%; bends Si₂O₇ groups"}, {"frequency_cm-1": 510, "symmetry": "Ag", "area_percent_of_strongest": 25, "kinetic_energy_and_motion": "O 69%, Si 28%; bends Si₂O₇ groups"}, {"frequency_cm-1": 571, "symmetry": "Bg", "area_percent_of_strongest": 5, "kinetic_energy_and_motion": "O 84%; bends Si₂O₇ groups"}, {"frequency_cm-1": 658, "symmetry": "Bg", "area_percent_of_strongest": 1, "kinetic_energy_and_motion": "Si 54%, O 46%; stretches Si–O symmetrically"}, {"frequency_cm-1": 659, "symmetry": "Ag", "area_percent_of_strongest": 18, "kinetic_energy_and_motion": "Si 62%, O 38%; stretches Si–O symmetrically"}, {"frequency_cm-1": 900, "symmetry": "Ag", "area_percent_of_strongest": 55, "kinetic_energy_and_motion": "O 63%, Si 37%; stretches Si–O antisymmetrically"}, {"frequency_cm-1": 907, "symmetry": "Bg", "area_percent_of_strongest": "<1", "kinetic_energy_and_motion": "O 71%, Si 29%; stretches Si–O"}, {"frequency_cm-1": 912, "symmetry": "Ag", "area_percent_of_strongest": 10, "kinetic_energy_and_motion": "O 56%, Si 44%; stretches Si–O antisymmetrically"}, {"frequency_cm-1": 937, "symmetry": "Bg", "area_percent_of_strongest": 35, "kinetic_energy_and_motion": "O 59%, Si 41%; stretches Si–O antisymmetrically"}, {"frequency_cm-1": 942, "symmetry": "Ag", "area_percent_of_strongest": 83, "kinetic_energy_and_motion": "O 73%, Si 27%; stretches Si–O"}, {"frequency_cm-1": 955, "symmetry": "Bg", "area_percent_of_strongest": 5, "kinetic_energy_and_motion": "O 64%, Si 35%; stretches Si–O"}], "optical_modes_by_where_symmetry_allows_them": {"Raman": "15Ag + 15Bg", "infrared": "17Au + 16Bu"}, "mean_electronic_permittivity": 3.09}, "ground_state": {"method": "r²SCAN", "program": "dft", "energy_above_hull_meV_per_atom": 0, "magnetic_order": "none"}, "notes_on_the_results": {"notes": ["The line at 942 cm⁻¹ is 83% as strong as the strongest, so a small error could make them change places.", "In the vibration at 405 cm⁻¹, with the largest move of an atom taken as 0.1 Å, the first-order changes of length include −0.08 to +0.09 Å for Y–O (2.25 to 2.33 Å long, and changing most at 2.29).", "For the three strongest lines, the sites with at least 15% of the kinetic energy are: O4 (48%) and O3 (38%) in the Ag line at 405 cm⁻¹; O4 (40%), O2 (30%) and Si (27%) in the Ag line at 942 cm⁻¹; O3 (52%) and O4 (33%) in the Ag line at 412 cm⁻¹. An element's sites are numbered in the structure's order.", "A separate calculation of its harmonic spectrum, by frozen waves, found no imaginary mode at its own wavevectors."]}, "run_times": {"this_property": ["r²SCAN DFPT Γ-point phonons, permittivity and Born charges with their ground state (22 atoms, 40 k-points, further k-points of its own for the field's response): 2.4 min on 4 vCPUs (Intel Xeon 6975P-C).", "r²SCAN DFPT Raman tensors and χ⁽²⁾ with their ground state (22 atoms, 24 k-points, 40-point k-mesh for the density and further k-points of its own for the field's response): 76 s on 16 vCPUs (AMD EPYC).", "Together these used 30 vCPU-minutes."]}}